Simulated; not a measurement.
{"material": "amorphous In₅₇Ga₄₃ oxide", "family": "amorphous oxide semiconductors", "design": {"base": "In", "second": "Ga", "second_percent": 43, "third": null, "third_percent": 0, "fourth": null, "fourth_percent": 0}, "nominal_atomic_percent": {"Ga": 17.2, "In": 22.8, "O": 60.0}, "method": "One cell of this glass, which learned potentials quenched from the melt and DFT then relaxed. One cell's values scatter about the glass's. Springs kept the hot anions from pairing. So fast a quench leaves more disorder than a real glass has, and the composition may really crystallise or unmix. VASP then calculated the cells in r²SCAN+rVV10 at one k-point, without spin. A cell counts as relaxed if no force is over 0.15 eV/Å. A learned potential proposes how the ions follow a strain or a field, and directions in which it slides are pinned. That can leave one cell's modulus a fifth too high. The moduli are Voigt's averages, an upper bound. Neighbours are counted within 1.32 times the cation's usual distance to its three nearest anions, and their means are over the cations. The mean bond length averages each kind of bond's median. The formation energy is from the elements' crystals and molecules, whose runs had their own cutoff and k-meshes, with no correction. The electrons' responses are plain r²SCAN's. The spectrum is of independent electrons on a finer mesh, with the empty bands raised by HSE06's shift. Tauc's line is fitted where α is 30,000 to 200,000 per cm, and no gap is given where it ends well below the cells' lowest transitions. The index is at 633 nm, from ε∞ in a finite field, with that spectrum's dispersion.", "check_against_measurements": {"summary": "Against measurements on dense films and bulk glasses of oxides and oxynitrides, this method's mean error, and its root-mean-square error in a change, were: density 1% low and 5% (45 cases); Young's modulus 18% low and 21% (29 cases); index 1% high and 3% (34 cases); dielectric constant κ 3% low and 37% (76 cases); Tauc gap 13% low and 23% (31 cases, and 1 with no value). Over amorphous materials of all sorts, they were 1% high and 2% for 50 bond lengths, and 1% high and 13% for 53 coordination numbers. No formation energy or thermal conductivity was compared.", "properties": {"density": {"bar": "met", "least_change_taken_as_resolved": "12%"}, "Young's modulus": {"bar": "missed, with an error in a change of 21% (23% among films), against a bar of 11% and 64% for predicting no change", "least_change_taken_as_resolved": "26%"}, "refractive index": {"bar": "missed, with an error in a change of 4.1% among films, against a bar of 3.5% and 19% for predicting no change", "least_change_taken_as_resolved": "7%"}, "dielectric constant κ": {"bar": "missed, with an error in a change of 37% (45% among films), against a bar of 15% and 90% for predicting no change", "least_change_taken_as_resolved": "57%"}, "mean bond length": {"bar": "missed, with an error in a change of 2.7% among films, against a bar of 2% and 22% for predicting no change", "least_change_taken_as_resolved": "4%"}, "mean coordination number": {"bar": "missed, with an error in a change of 13% (15% among films), against a bar of 10% and 69% for predicting no change", "least_change_taken_as_resolved": "17%"}}}, "atoms_in_the_cell": {"Ga": 17, "In": 23, "O": 60}, "density_g_per_cm3": 6.202, "youngs_modulus_gpa": 113.543, "mean_coordination": 5.0, "mean_bond_length_angstrom": 2.047, "formation_energy_ev_per_atom": -1.859, "bulk_modulus_gpa": 116.86, "shear_modulus_gpa": 42.428, "failures": [], "structure_from_the_learned_potential": {"cubic_cell_side_angstrom": 10.888, "positions_angstrom": {"Ga": [[4.227, 7.833, 0.619], [2.349, 6.701, 9.176], [10.198, 5.933, 3.905], [7.831, 1.204, 9.347], [9.089, 4.04, 1.315], [0.994, 0.442, 6.199], [10.51, 7.243, 10.19], [6.037, 3.323, 8.046], [0.11, 1.399, 9.299], [1.652, 6.853, 2.227], [0.268, 9.26, 3.695], [10.5, 6.746, 6.918], [4.61, 7.638, 3.733], [7.26, 5.677, 2.439], [3.846, 3.41, 2.115], [8.055, 7.983, 5.999], [3.258, 2.195, 9.952]], "In": [[3.987, 10.565, 4.196], [9.577, 9.858, 8.352], [1.404, 4.496, 0.554], [9.736, 1.349, 3.583], [5.488, 4.577, 10.781], [5.041, 10.539, 8.65], [8.584, 4.771, 9.223], [7.083, 8.217, 10.624], [7.373, 9.307, 2.996], [3.998, 2.34, 5.833], [5.592, 6.927, 8.229], [10.051, 10.15, 0.909], [9.313, 3.143, 6.238], [3.115, 5.485, 6.076], [1.867, 0.801, 1.699], [5.376, 0.392, 0.992], [6.988, 0.487, 5.943], [6.778, 2.28, 3.13], [1.263, 3.394, 4.188], [1.952, 9.911, 9.599], [2.296, 8.503, 6.412], [0.918, 3.939, 8.013], [6.281, 5.085, 5.46]], "O": [[9.399, 0.544, 10.059], [3.791, 4.944, 1.107], [2.908, 8.116, 10.225], [3.672, 0.37, 10.167], [4.781, 4.085, 6.659], [0.336, 7.44, 3.378], [6.303, 8.808, 8.688], [4.691, 3.167, 9.437], [8.413, 8.864, 1.144], [9.14, 5.569, 2.45], [3.331, 3.176, 3.85], [6.966, 0.351, 2.348], [10.87, 1.752, 5.442], [5.505, 9.23, 3.95], [2.108, 4.909, 9.451], [3.127, 8.659, 4.589], [9.338, 6.81, 5.298], [2.056, 3.712, 6.238], [10.368, 4.299, 4.759], [5.48, 1.352, 7.374], [3.551, 6.799, 7.705], [3.725, 0.364, 2.298], [8.151, 0.333, 7.696], [7.841, 9.581, 5.181], [8.759, 6.756, 9.998], [8.174, 1.842, 4.857], [10.148, 2.606, 8.17], [6.438, 5.127, 8.809], [5.435, 1.267, 4.661], [6.471, 7.218, 2.858], [8.71, 2.503, 2.154], [1.782, 2.225, 8.886], [1.282, 5.036, 2.653], [5.454, 9.161, 0.803], [10.01, 5.077, 7.607], [0.904, 0.462, 10.77], [0.902, 6.629, 0.505], [6.695, 4.347, 3.606], [10.233, 4.107, 10.777], [7.374, 4.777, 0.793], [7.492, 2.957, 9.32], [2.722, 0.721, 5.603], [3.389, 7.486, 2.213], [1.301, 6.667, 6.056], [5.39, 2.604, 1.499], [0.615, 2.021, 2.748], [2.56, 2.664, 0.778], [9.603, 10.21, 3.122], [7.395, 3.757, 6.693], [4.473, 6.067, 4.687], [0.62, 9.643, 5.478], [9.245, 8.099, 7.438], [0.523, 10.857, 7.981], [5.417, 6.772, 10.527], [10.675, 9.078, 10.074], [6.617, 6.92, 6.377], [0.659, 7.177, 8.576], [6.442, 0.324, 10.082], [1.032, 9.769, 2.08], [3.154, 9.713, 7.866]]}}, "structure_relaxed_by_dft": {"cubic_cell_side_angstrom": 10.862, "positions_angstrom": {"Ga": [[4.231, 7.819, 0.621], [2.365, 6.685, 9.151], [10.216, 5.894, 3.877], [7.791, 1.208, 9.307], [9.085, 4.025, 1.286], [0.985, 0.432, 6.218], [10.499, 7.211, 10.153], [6.007, 3.332, 8.014], [0.078, 1.4, 9.304], [1.653, 6.867, 2.231], [0.287, 9.252, 3.699], [10.468, 6.721, 6.873], [4.612, 7.623, 3.736], [7.262, 5.672, 2.423], [3.843, 3.418, 2.124], [8.041, 7.966, 5.955], [3.238, 2.185, 9.932]], "In": [[3.976, 10.535, 4.197], [9.526, 9.822, 8.346], [1.422, 4.49, 0.572], [9.713, 1.355, 3.581], [5.48, 4.551, 10.759], [5.008, 10.51, 8.617], [8.551, 4.758, 9.184], [7.085, 8.169, 10.609], [7.344, 9.29, 2.981], [3.99, 2.331, 5.829], [5.576, 6.928, 8.201], [10.033, 10.126, 0.915], [9.283, 3.122, 6.23], [3.104, 5.452, 6.035], [1.879, 0.785, 1.701], [5.364, 0.399, 0.976], [6.961, 0.477, 5.905], [6.767, 2.281, 3.115], [1.259, 3.366, 4.205], [1.924, 9.887, 9.576], [2.286, 8.458, 6.398], [0.905, 3.93, 8.01], [6.285, 5.087, 5.438]], "O": [[9.339, 0.52, 10.045], [3.759, 4.95, 1.095], [2.904, 8.112, 10.206], [3.64, 0.353, 10.162], [4.771, 4.088, 6.63], [0.322, 7.439, 3.369], [6.306, 8.797, 8.681], [4.659, 3.171, 9.403], [8.407, 8.826, 1.152], [9.138, 5.554, 2.42], [3.33, 3.183, 3.863], [6.948, 0.354, 2.336], [10.836, 1.742, 5.451], [5.52, 9.21, 4.041], [2.109, 4.894, 9.432], [3.093, 8.636, 4.561], [9.289, 6.752, 5.262], [2.049, 3.68, 6.242], [10.327, 4.26, 4.748], [5.452, 1.356, 7.351], [3.541, 6.792, 7.656], [3.744, 0.386, 2.306], [8.123, 0.339, 7.656], [7.878, 9.58, 5.143], [8.741, 6.733, 9.964], [8.141, 1.847, 4.841], [10.084, 2.603, 8.17], [6.415, 5.131, 8.771], [5.418, 1.277, 4.641], [6.453, 7.212, 2.845], [8.696, 2.491, 2.133], [1.761, 2.208, 8.862], [1.255, 5.039, 2.687], [5.474, 9.136, 0.837], [9.983, 5.064, 7.591], [0.875, 0.468, 10.772], [0.915, 6.607, 0.504], [6.667, 4.341, 3.58], [10.243, 4.079, 10.723], [7.371, 4.776, 0.764], [7.448, 2.964, 9.321], [2.707, 0.72, 5.591], [3.398, 7.474, 2.218], [1.291, 6.622, 6.0], [5.391, 2.628, 1.471], [0.632, 2.002, 2.759], [2.556, 2.654, 0.793], [9.598, 10.198, 3.099], [7.38, 3.761, 6.678], [4.471, 6.036, 4.659], [0.605, 9.603, 5.497], [9.223, 8.077, 7.403], [0.509, 10.818, 7.994], [5.406, 6.748, 10.499], [10.653, 9.049, 10.056], [6.573, 6.937, 6.34], [0.677, 7.176, 8.527], [6.395, 0.332, 10.04], [1.074, 9.719, 2.074], [3.144, 9.689, 7.843]]}}, "run_times": ["melt and quench on the learned potential PET-MAD-S 1.6 (with VASP's single points, to correct its pressure), 6 runs (100 atoms): 2,026 to 6,577 s each on 16 vCPUs (AMD EPYC, Intel Xeon).", "r²SCAN+rVV10 relaxation in VASP, 6 runs (100 atoms): 625 to 9,132 s each on 16 vCPUs (AMD EPYC, Intel Xeon).", "r²SCAN response to a field in VASP, 4 runs (100 atoms): 1,771 to 3,886 s each on 16 vCPUs (AMD EPYC, Intel Xeon).", "r²SCAN+rVV10 force constants in VASP, 4 runs (100 atoms): 1,578 to 1,903 s each on 16 vCPUs (AMD EPYC, Intel Xeon).", "r²SCAN+rVV10 elastic constants in VASP, 6 runs (100 atoms): 2,779 to 3,528 s each on 16 vCPUs (AMD EPYC, Intel Xeon).", "HSE06 levels in VASP, 4 runs (100 atoms): 287 to 389 s each on 16 vCPUs (AMD EPYC).", "r²SCAN optical spectrum in VASP, 4 runs (100 atoms): 1,424 to 2,062 s each on 16 vCPUs (AMD EPYC, Intel Xeon)."]}